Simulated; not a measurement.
{"formula": "Mo2Rh6Pt", "space_group": "C2/m", "property": "relaxed structure and formation energy", "method": {"name": "r²SCAN", "program": "dft", "known_error": "On alloys and other crystals with few anions or none in our tests, it missed measured formation enthalpies by 0.05 eV per atom and volumes by 1.5% on average. Its competing phases and elements may have used any of our builds. Put on one zero, their energies agreed within 0.13 meV per atom in nine of ten, but about one magnetic run in fifty ended in another state."}, "notes": ["A learned potential took the relaxation's first steps, and DFT finished it. No distortion of lower symmetry was looked for, except any that an order of spins or orbitals brings, so the crystal may be unstable against one.", "The values with spin–orbit coupling rest on a further run, with no atom moved. All the others leave it out.", "The hull is built from a list of measured and predicted phases of these elements, in the same method. Most of those were relaxed by a learned potential and then loosely by DFT, which in a few left the potential's cell as it was.", "In our tests the cohesive energies of 22 transition metals missed by 0.4 eV per atom on average, and a compound carries its elements' errors in proportion.", "The states at the Fermi level are averaged over about 0.1 eV.", "A label such as Rh1 counts that element's sites, in the structure's order.", "The formation energy is relative to bcc Mo, fcc Rh and fcc Pt.", "Our list of phases has no other structure of this formula, so none was compared."], "structure": {"cell": {"a": 8.574, "b": 3.861, "c": 8.122, "beta": 108.04}, "sites": [["Mo", "4i", 0.3257, 0, 0.7721], ["Rh", "4i", 0.0026, 0, 0.6681], ["Rh", "4i", 0.3314, 0, 0.4481], ["Rh", "4i", 0.3326, 0, 0.1132], ["Pt", "2a", 0, 0, 0]], "relaxed_in": "r²SCAN", "before_relaxation": {"source": "a calculated one from the Alexandria database", "space_group": "C2/m", "cell": {"a": 8.662, "b": 3.892, "c": 8.201, "beta": 108.05}, "sites": [["Mo", "4i", 0.3262, 0, 0.7726], ["Rh", "4i", 0.0023, 0, 0.6686], ["Rh", "4i", 0.3312, 0, 0.4473], ["Rh", "4i", 0.3325, 0, 0.1131], ["Pt", "2a", 0, 0, 0]]}}, "values": {"formation_energy_eV_per_atom": -0.198, "energy_above_hull_meV_per_atom": 58, "cohesive_energy_eV_per_atom": 5.71, "band_gap_eV": 0.0, "states_at_fermi_level_per_eV_per_atom": 0.89, "unenhanced_sommerfeld_coefficient_mJ_per_K2_per_mol_of_atoms": 2.1, "density_g_per_cm3": 13.05, "volume_Å3_per_atom": 14.2, "magnetic_order": "none", "formation_energy_with_spin_orbit_eV_per_atom": -0.197, "band_gap_with_spin_orbit_eV": 0.0, "states_at_fermi_level_with_spin_orbit_per_eV_per_atom": 0.9, "dimensions_of_bonding": 3, "is_polar": false, "nearest_neighbours_Å": {"Mo–Rh": 2.63, "Rh–Pt": 2.7}, "neighbours": {"Mo": "10 Rh at 2.63 to 2.79 Å and 2 Pt at 2.77 Å [cuboctahedron]", "Rh1": "3 Mo (1 at 2.63 and 2 at 2.75 Å), 1 Pt at 2.70 Å and 8 Rh (2 at 2.71, 2 at 2.72 and 4 at 2.73 Å) [cuboctahedron]", "Rh2": "3 Mo (1 at 2.65 and 2 at 2.69 Å) and 9 Rh at 2.67 to 2.75 Å [cuboctahedron]", "Rh3": "4 Mo (2 at 2.69, 1 at 2.75 and 1 at 2.79 Å), 5 Rh (2 at 2.71, 1 at 2.72 and 2 at 2.74 Å) and 3 Pt (1 at 2.71 and 2 at 2.73 Å) [cuboctahedron]", "Pt": "8 Rh (2 at 2.70, 2 at 2.71 and 4 at 2.73 Å) and 4 Mo at 2.77 Å [cuboctahedron]"}, "shortest_distances_of_other_pairs_Å": {"Mo–Mo": 3.86, "Pt–Pt": 3.86}, "lowest_mixture_of_other_formulas": [{"formula": "MoRh3", "space_group": "P6_3/mmc", "share_of_atoms": 0.667, "formation_energy_eV_per_atom": -0.262, "structure_is_from": "the Materials Project"}, {"formula": "MoRh6Pt2", "space_group": "Fmm2", "share_of_atoms": 0.25, "formation_energy_eV_per_atom": -0.197, "structure_is_from": "our own calculations"}, {"formula": "MoPt2", "space_group": "Immm", "share_of_atoms": 0.083, "formation_energy_eV_per_atom": -0.387, "structure_is_from": "the Materials Project"}], "energy_above_that_mixture_meV_per_atom": 58}, "notes_on_the_results": {"notes": ["No lower state came from starting with parallel or opposed spins."]}, "run_times": {"relaxation_and_ground_state": ["The learned potential PET-MAD, first guess at the structure, which DFT may not use (9 atoms): 11 s on 4 vCPUs (AMD EPYC).", "r²SCAN single point, 20 runs (9 atoms): from 15 s (72 k-points, spin-polarised) to 47 s (240 k-points, spin-polarised, light settings) on 4 vCPUs, summing to 8.8 min.", "r²SCAN single point (9 atoms, 675 k-points): 10 s on 16 vCPUs (AMD EPYC).", "r²SCAN relaxation (9 atoms, 300 k-points, 5 steps): 22 s on 16 vCPUs (Intel Xeon).", "r²SCAN single point with band energies (9 atoms, 384 k-points, bands at 548 k-points): 15 s on 16 vCPUs (AMD EPYC).", "r²SCAN single point with density of states (9 atoms, 144 k-points, 1,152-point k-mesh for the density of states): 12 s on 16 vCPUs (AMD EPYC).", "r²SCAN+SOC single point with density of states (9 atoms, 144 k-points, 1,152-point k-mesh for the density of states): 38 s on 16 vCPUs (AMD EPYC).", "Together these used 62 vCPU-minutes."]}}